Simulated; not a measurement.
{"material": "amorphous B₆₇Al₁₈Si₁₅ oxide", "family": "silicate glasses and oxynitrides", "design": {"base": "B", "second": "Si", "second_percent": 15, "third": "Al", "third_percent": 18, "fourth": null, "fourth_percent": 0, "nitrogen": 0}, "nominal_atomic_percent": {"Al": 6.99, "B": 26.02, "O": 61.17, "Si": 5.83}, "method": "One cell of this glass, which learned potentials quenched from the melt and DFT then relaxed. One cell's values scatter about the glass's. Springs kept the hot anions from pairing. So fast a quench leaves more disorder than a real glass has, and the composition may really crystallise or unmix. VASP then calculated the cells in r²SCAN+rVV10 at one k-point, without spin. A cell counts as relaxed if no force is over 0.15 eV/Å. A learned potential proposes how the ions follow a strain or a field, and directions in which it slides are pinned. That can leave one cell's modulus a fifth too high. The moduli are Voigt's averages, an upper bound. Neighbours are counted within 1.32 times the cation's usual distance to its three nearest anions, and their means are over the cations. The mean bond length averages each kind of bond's median. The formation energy is from the elements' crystals and molecules, whose runs had their own cutoff and k-meshes, with no correction. The electrons' responses are plain r²SCAN's. The spectrum is of independent electrons on a finer mesh, with the empty bands raised by HSE06's shift. Tauc's line is fitted where α is 30,000 to 200,000 per cm, and no gap is given where it ends well below the cells' lowest transitions. The index is at 633 nm, from ε∞ in a finite field, with that spectrum's dispersion.", "check_against_measurements": {"summary": "Against measurements on dense films and bulk glasses of oxides and oxynitrides, this method's mean error, and its root-mean-square error in a change, were: density 1% low and 5% (45 cases); Young's modulus 18% low and 21% (29 cases); index 1% high and 3% (34 cases); dielectric constant κ 3% low and 37% (76 cases); Tauc gap 13% low and 23% (31 cases, and 1 with no value). Over amorphous materials of all sorts, they were 1% high and 2% for 50 bond lengths, and 1% high and 13% for 53 coordination numbers. No formation energy or thermal conductivity was compared.", "properties": {"density": {"bar": "met", "least_change_taken_as_resolved": "12%"}, "Young's modulus": {"bar": "missed, with an error in a change of 21% (23% among films), against a bar of 11% and 64% for predicting no change", "least_change_taken_as_resolved": "26%"}, "refractive index": {"bar": "missed, with an error in a change of 4.1% among films, against a bar of 3.5% and 19% for predicting no change", "least_change_taken_as_resolved": "7%"}, "dielectric constant κ": {"bar": "missed, with an error in a change of 37% (45% among films), against a bar of 15% and 90% for predicting no change", "least_change_taken_as_resolved": "57%"}, "Tauc gap": {"bar": "missed, with an error in a change of 23%, against a bar of 9% and 39% for predicting no change", "least_change_taken_as_resolved": "26%"}, "mean bond length": {"bar": "missed, with an error in a change of 2.7% among films, against a bar of 2% and 22% for predicting no change", "least_change_taken_as_resolved": "4%"}, "mean coordination number": {"bar": "missed, with an error in a change of 13% (15% among films), against a bar of 10% and 69% for predicting no change", "least_change_taken_as_resolved": "17%"}}}, "atoms_in_the_cell": {"Al": 7, "B": 25, "O": 60, "Si": 6}, "density_g_per_cm3": 2.146, "youngs_modulus_gpa": 46.818, "mean_coordination": 3.395, "mean_bond_length_angstrom": 1.503, "formation_energy_ev_per_atom": -2.688, "static_dielectric_constant": 4.386, "refractive_index": 1.508, "tauc_gap_ev": 7.363, "bulk_modulus_gpa": 35.115, "shear_modulus_gpa": 18.32, "electronic_dielectric_constant": 2.248, "hse06_gap_between_levels_at_gamma_ev": 6.316, "failures": [], "structure_from_the_learned_potential": {"cubic_cell_side_angstrom": 10.717, "positions_angstrom": {"Al": [[8.026, 10.647, 5.411], [1.391, 0.224, 1.576], [2.215, 6.987, 9.003], [8.767, 0.132, 0.53], [6.737, 1.81, 0.314], [7.155, 3.697, 2.851], [9.639, 4.955, 1.515]], "B": [[5.509, 4.326, 0.517], [0.188, 7.029, 0.173], [5.384, 0.118, 5.322], [10.076, 1.912, 5.909], [1.67, 7.71, 6.35], [4.428, 5.048, 9.127], [8.541, 4.412, 8.118], [6.855, 6.065, 1.484], [6.391, 6.966, 6.504], [9.839, 9.463, 2.265], [2.451, 3.793, 5.727], [7.866, 8.096, 2.187], [2.001, 2.834, 1.638], [3.041, 8.776, 1.487], [1.803, 1.843, 10.033], [9.733, 3.598, 4.002], [3.656, 6.96, 2.938], [2.569, 4.618, 3.379], [9.03, 3.049, 10.042], [1.216, 2.452, 7.474], [5.746, 2.624, 4.853], [7.686, 0.906, 2.766], [4.777, 1.185, 8.863], [10.149, 8.8, 6.61], [7.733, 6.635, 8.619]], "O": [[3.221, 7.44, 1.744], [1.067, 6.355, 10.16], [7.049, 7.403, 1.382], [4.462, 2.077, 7.888], [3.78, 9.416, 0.503], [10.296, 10.623, 1.618], [9.032, 9.054, 5.682], [4.773, 4.124, 10.143], [8.673, 9.076, 1.628], [10.346, 2.796, 4.89], [4.507, 7.765, 3.665], [8.957, 1.202, 5.98], [9.538, 3.977, 0.108], [6.996, 6.069, 5.644], [9.548, 6.543, 5.0], [3.792, 3.621, 5.835], [8.538, 7.327, 9.453], [1.623, 6.866, 7.361], [2.737, 7.964, 5.555], [7.909, 10.663, 3.667], [4.975, 4.714, 7.896], [0.299, 1.653, 6.884], [8.51, 1.85, 10.59], [6.178, 3.023, 6.131], [10.237, 6.534, 1.26], [5.781, 3.499, 3.829], [5.281, 7.639, 6.185], [1.926, 0.458, 10.516], [8.887, 3.222, 8.683], [1.854, 2.829, 0.234], [1.626, 2.066, 8.735], [8.034, 2.198, 2.865], [8.455, 4.223, 4.382], [7.707, 5.264, 8.788], [4.363, 9.944, 5.119], [6.242, 3.295, 1.124], [10.598, 8.368, 10.518], [5.306, 1.331, 4.652], [2.057, 9.465, 2.103], [1.741, 1.712, 2.33], [6.46, 10.47, 6.052], [10.231, 4.005, 2.839], [7.822, 5.197, 2.008], [9.999, 8.876, 7.91], [0.512, 8.424, 5.917], [2.463, 4.003, 2.163], [10.324, 8.845, 3.362], [8.708, 10.024, 9.779], [2.343, 8.746, 9.139], [1.948, 4.156, 4.519], [5.757, 1.349, 9.759], [9.024, 4.749, 6.877], [7.956, 7.834, 3.512], [5.676, 5.588, 1.032], [3.693, 6.119, 9.301], [1.7, 3.561, 6.859], [7.225, 0.5, 1.46], [7.006, 7.291, 7.689], [3.284, 5.772, 3.474], [3.975, 0.072, 8.896]], "Si": [[4.241, 8.331, 5.161], [4.872, 3.37, 7.024], [8.463, 5.409, 5.517], [9.45, 8.67, 9.424], [9.326, 8.016, 4.373], [3.053, 9.935, 9.868]]}}, "structure_relaxed_by_dft": {"cubic_cell_side_angstrom": 10.709, "positions_angstrom": {"Al": [[8.013, 10.622, 5.418], [1.398, 0.219, 1.596], [2.203, 6.984, 8.984], [8.758, 0.12, 0.537], [6.737, 1.804, 0.312], [7.159, 3.698, 2.847], [9.641, 4.949, 1.503]], "B": [[5.488, 4.312, 0.518], [0.185, 7.033, 0.176], [5.369, 0.128, 5.32], [10.07, 1.898, 5.917], [1.666, 7.689, 6.328], [4.418, 5.051, 9.118], [8.514, 4.399, 8.119], [6.846, 6.059, 1.468], [6.375, 6.959, 6.492], [9.844, 9.448, 2.258], [2.441, 3.817, 5.741], [7.859, 8.093, 2.179], [2.014, 2.833, 1.666], [3.046, 8.75, 1.47], [1.81, 1.847, 10.045], [9.73, 3.585, 3.992], [3.675, 6.953, 2.929], [2.584, 4.63, 3.397], [9.03, 3.041, 10.039], [1.217, 2.466, 7.491], [5.743, 2.638, 4.835], [7.674, 0.895, 2.776], [4.788, 1.194, 8.845], [10.132, 8.786, 6.599], [7.715, 6.63, 8.628]], "O": [[3.227, 7.414, 1.731], [1.059, 6.358, 10.144], [7.042, 7.397, 1.374], [4.469, 2.09, 7.871], [3.787, 9.387, 0.479], [10.3, 10.617, 1.62], [9.012, 9.032, 5.673], [4.75, 4.115, 10.134], [8.669, 9.077, 1.621], [10.329, 2.782, 4.89], [4.515, 7.785, 3.645], [8.965, 1.167, 5.982], [9.564, 3.973, 0.095], [6.986, 6.071, 5.624], [9.545, 6.521, 4.996], [3.783, 3.628, 5.836], [8.513, 7.34, 9.455], [1.617, 6.845, 7.342], [2.731, 7.955, 5.535], [7.903, 10.642, 3.674], [4.988, 4.721, 7.891], [0.299, 1.665, 6.904], [8.515, 1.849, 10.611], [6.185, 3.046, 6.113], [10.229, 6.538, 1.27], [5.772, 3.513, 3.809], [5.263, 7.633, 6.176], [1.937, 0.457, 10.522], [8.853, 3.202, 8.68], [1.864, 2.829, 0.261], [1.623, 2.083, 8.753], [8.018, 2.19, 2.873], [8.442, 4.218, 4.363], [7.702, 5.258, 8.812], [4.346, 9.945, 5.12], [6.229, 3.284, 1.122], [10.584, 8.376, 10.513], [5.293, 1.344, 4.649], [2.068, 9.446, 2.094], [1.756, 1.706, 2.353], [6.445, 10.473, 6.056], [10.225, 3.994, 2.825], [7.821, 5.187, 1.982], [9.988, 8.857, 7.899], [0.499, 8.403, 5.897], [2.484, 4.003, 2.186], [10.325, 8.824, 3.352], [8.705, 10.038, 9.758], [2.333, 8.744, 9.114], [1.936, 4.197, 4.538], [5.781, 1.356, 9.73], [8.988, 4.743, 6.876], [7.962, 7.821, 3.503], [5.661, 5.578, 1.03], [3.678, 6.12, 9.285], [1.699, 3.581, 6.879], [7.212, 0.494, 1.46], [6.984, 7.266, 7.686], [3.322, 5.77, 3.487], [3.969, 0.092, 8.895]], "Si": [[4.234, 8.331, 5.147], [4.88, 3.383, 7.009], [8.447, 5.395, 5.505], [9.437, 8.674, 9.412], [9.334, 7.996, 4.368], [3.047, 9.929, 9.85]]}}, "run_times": ["melt and quench on the learned potential PET-MAD-S 1.6 (with VASP's single points, to correct its pressure), 6 runs (98 to 103 atoms): 5,792 to 7,623 s each on 4 vCPUs (AMD EPYC).", "r²SCAN+rVV10 relaxation in VASP, 6 runs (98 to 103 atoms): 143 to 897 s each on 16 vCPUs (AMD EPYC, Intel Xeon).", "r²SCAN response to a field in VASP, 4 runs (98 to 103 atoms): 638 to 2,216 s each on 16 vCPUs (AMD EPYC, Intel Xeon).", "r²SCAN+rVV10 force constants in VASP, 4 runs (98 to 103 atoms): 588 to 856 s each on 16 vCPUs (AMD EPYC).", "r²SCAN+rVV10 elastic constants in VASP, 5 runs (98 to 103 atoms): 540 to 986 s each on 16 vCPUs (AMD EPYC, Intel Xeon).", "HSE06 levels in VASP, 4 runs (98 to 103 atoms): 95 to 219 s each on 16 vCPUs (AMD EPYC).", "r²SCAN optical spectrum in VASP, 4 runs (98 to 103 atoms): 256 to 648 s each on 16 vCPUs (AMD EPYC, Intel Xeon).", "r²SCAN+rVV10 elastic constants in VASP, with no result: 823 s on 16 vCPUs (Intel Xeon)."]}